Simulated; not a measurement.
{"formula": "Ba3InRh2O9", "space_group": "P6_3/mmc", "property": "band gap and magnetic moments under pressure", "method": {"name": "r²SCAN, from cells of slightly less and more volume with the shape and atoms relaxed, at 0 K", "program": "dft", "known_error": "In our tests of r²SCAN on nine mostly stiff crystals without moments, the gap's dE/d ln V was on average 1.0 eV from the measured one and its dE/dP 7 meV per GPa, though a soft crystal's error per GPa can be many times that, and those tests say nothing of a magnet's slopes."}, "notes": ["The remaining notes are on the crystal's structure and ground state.", "r²SCAN can choose the wrong magnetic order, or give one to a crystal that really has none."], "caution": "Some of these results are doubtful; see the notes after them.", "values": {"gap_slope_with_pressure_meV_per_GPa": 2.7, "gap_slope_with_log_volume_eV": -0.34, "least_direct_gap_slope_with_log_volume_eV": null, "log_moment_slope_with_log_volume": 0.17, "hydrostatic_bulk_modulus_GPa": 127}, "structure": {"cell": {"a": 5.82, "c": 14.424}, "sites": [["Ba", "2b", 0, 0, 0.25], ["Ba", "4f", "1/3", "2/3", 0.0871], ["In", "2a", 0, 0, 0], ["Rh", "4f", "1/3", "2/3", 0.6604], ["O", "6h", 0.5156, 0.0312, 0.25], ["O", "12k", 0.1723, 0.3446, 0.5847]], "relaxed_in": "r²SCAN", "starting_structure": "a guess, made by putting other elements into another crystal's structure, and relaxing or resizing it with learned potentials"}, "ground_state": {"method": "r²SCAN", "program": "dft", "energy_above_hull_meV_per_atom": 0, "band_gap_eV": 0.17, "magnetic_order": "antiferromagnetic"}, "notes_on_the_results": {"notes": ["With 1% less and more volume (steps of 0.01 in ln V), and the shape and atoms relaxed, in the same magnetic order, the pressure changes by +1.30 and −1.24 GPa, which is a bulk modulus of 127 GPa. Each 1% of volume changes a by 0.36% and c by 0.27%.", "The r²SCAN gap changes by +3 meV when squeezed and by −4 meV when stretched, so dE/d ln V is −0.34 eV and dE/dP is 2.7 meV per GPa.", "The least direct gap changes by −5 meV when squeezed and by −5 meV when stretched. Those make no single slope. The squeezed side alone gives a dE/d ln V of 0.48 eV and the stretched side −0.54, and neither counts as a result.", "The integral of the spin density's size, which is 0.20 μB per atom, changes by −0.18% when squeezed and by +0.17% when stretched, so d ln m/d ln V is 0.17.", "In this method a strain lowers the structure's energy, so it is mechanically unstable, and these results are for it with its symmetry kept.", "A slope of under 1 eV in the volume is within the method's error, so even its sign is unsure.", "The remaining notes are on the crystal's structure and ground state.", "Without a U, the gap in r²SCAN of a compound with moments on an open d shell can be several times too narrow.", "The ground state leaves out spin–orbit coupling, which is strong on Rh, and can change or remove the moments, and with them the order and any gap."]}, "run_times": {"this_property": ["r²SCAN relaxation in a fixed cell, 6 runs (60 atoms, 48 k-points, spin-polarised): from 87 s (1 step) to 6.8 min (2 steps) on 16 vCPUs, summing to 21 min.", "r²SCAN single point with band energies, 3 runs (60 atoms, 48 k-points, bands at 67 k-points, spin-polarised): 2.1 to 3.0 min each on 16 vCPUs (Intel Xeon), summing to 7.5 min.", "Together these used 7.7 vCPU-hours."]}}